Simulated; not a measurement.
{"formula": "Mn3Ir", "space_group": "Pm-3m", "property": "relaxed structure and ground state", "method": {"name": "LDA", "program": "dft", "in_general": "The crystal is relaxed with density functional theory in a plane-wave PAW code, using LDA, the local density approximation, with spin. DFT starts from a learned potential's guess (PET-MAD or PET-OMat) where that lies near the starting structure, and from the starting structure too where the guess goes far. A few collinear magnetic orders are tried wherever a moment survives, and the relaxation keeps the starting symmetry unless such an order lowers it. All this is at 0 K, for perfectly ordered crystals, without zero-point energy, spin–orbit coupling, a Hubbard U or long-range dispersion forces.", "caveats": ["Its PAW files were made for PBE, and in tests two programs' LDA formation energies typically differed by 0.01 eV per atom, and by 0.02 in oxides."]}, "caution": "Some of these results are doubtful; see the notes after them.", "values": {"volume_Å3_per_atom": 11.33, "density_g_per_cm3": 13.08, "formation_energy_eV_per_atom": -0.067, "band_gap_eV": 0.0, "magnetic_order": "ferrimagnetic", "net_spin_moment_μB_per_formula_unit": 0.63, "largest_atomic_spin_moment_μB": 1.73}, "structure": {"cell": {"a": 3.566}, "sites": [["Mn", "3c", 0, 0.5, 0.5], ["Ir", "1a", 0, 0, 0]], "relaxed_in": "LDA", "starting_structure": "a calculated one from the Alexandria database", "before_relaxation": {"space_group": "Pm-3m", "cell": {"a": 3.694}, "sites": [["Mn", "3c", 0, 0.5, 0.5], ["Ir", "1a", 0, 0, 0]]}}, "notes_on_the_results": {"notes": ["Relaxed Mn₃Ir: space group Pm-3m, 4 atoms in the primitive cell, 11.33 Å³ per atom, 13.08 g/cm³", "Neighbours: Mn has 8 Mn at 2.52 Å and 4 Ir at 2.52 Å [cuboctahedron]. Ir has 12 Mn at 2.52 Å [cuboctahedron]. The shortest Ir–Ir distance is 3.57 Å.", "Formation energy: −0.067 eV per atom, from α-Mn (space group I-43m) and fcc Ir (space group Fm-3m).", "Magnetism: ferrimagnetic, with a net moment of 0.63 μB per formula unit (μ₀M = 0.162 T). Spins are opposed in 2/3 of the Mn–Mn pairs at 2.52 Å and in none at 3.57 Å. The moments within atomic spheres, whose radii are about 0.4 of each atom's shortest bond and so grow with it, are Mn 1.17 and −1.73 μB.", "This is the lowest state found from 13 collinear starts. On the structure relaxed from parallel spins, rougher runs with fewer k-points give the states these energies in meV per Mn, by the share of Mn–Mn pairs that are opposed: this order (2/3 at 2.50 Å), −36; all at 2.50 Å (0.9 μB on only 2/3 of the Mn), −8.7; no moments, 0. With each relaxed and with the full k-points, this state lies 44 meV per Mn below the state without moments.", "This order opposes as many of the nearest spins as it can, but they form triangles, whose three spins can't all be opposed. So a non-collinear order, which this search leaves out, may be lower.", "This order strains the crystal by up to 0.3%, which is averaged out in the structure above.", "Band gap (LDA): none, so it is a metal. The density of states at the Fermi level, averaged over about 0.1 eV, is 0.91 per eV per atom. Its spin polarisation is 1%, in favour of the minority spin."], "on_the_method": {"caveats": ["This order opposes as many of the nearest spins as it can, but they form triangles, whose three spins can't all be opposed. So a non-collinear order, which this search leaves out, may be lower.", "Its ground state is ferrimagnetic by opposed spins, unequal in size or number, on sites that are all alike in the starting structure."]}}, "run_times": {"this_calculation": ["LDA single point, 13 runs: from 3 s (4 atoms, 686 k-points, light settings) to 23 s (8 atoms, 7×7×7 k-mesh, spin-polarised, light settings) on 4 vCPUs, summing to 2.3 min.", "LDA relaxation, 6 runs (4 atoms): from 6 s (864 k-points, spin-polarised, 4 steps) to 10 s (864 k-points, spin-polarised, 7 steps) on 4 vCPUs (AMD EPYC), summing to 50 s.", "LDA relaxation, 3 runs (4 atoms, 4,394 k-points, spin-polarised): from 10 s to 15 s (both of those: 4 steps) on 16 vCPUs, summing to 36 s.", "LDA single point, 5 runs (spin-polarised): from 7 s (4 atoms, 256 k-points) to 67 s (8 atoms, 432 k-points, light settings) on 4 vCPUs, summing to 2.0 min.", "LDA single point with band energies (4 atoms, 4,394 k-points, bands at 398 k-points, spin-polarised): 17 s on 4 vCPUs (AMD EPYC).", "Together these used 32 vCPU-minutes."]}}